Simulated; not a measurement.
{"formula": "Rb2KBi2Cl9", "space_group": "P321", "property": "refractive index and optical absorption", "method": {"name": "r²SCAN+rVV10 by independent particles, moved to HSE06's gap, without excitons, local fields, phonons or spin–orbit coupling", "program": "dft", "known_error": "In our tests on 54 crystals with direct gaps over 1.2 eV, it missed the refractive index measured below the gap by 3% on average, while Abbe numbers were about a quarter too high, and absorption near the edge was often only half the measured."}, "notes": ["If p, d or f levels of Bi form a band edge, spin–orbit coupling mixes them, which can shrink the spread between polarisations.", "The onsets share the error of HSE06's gap. In our tests on 56 compounds of Tl, Pb or Bi, HSE06 without spin–orbit coupling missed the measured gap by 0.5 eV on average, and was usually too wide.", "The remaining notes are on the crystal's structure and ground state.", "Without spin–orbit coupling, the gap in r²SCAN+rVV10 of a compound of Pb, Bi or Po can be far wider than the real one, as it is in PbTe and Bi₂Te₃.", "With spin–orbit coupling a gap in r²SCAN+rVV10 is usually too narrow, so it needn't be nearer the real one than the gap without."], "caution": "Some of these results are doubtful; see the notes after them.", "values": {"refractive_index_at_long_wavelengths": 1.86, "electronic_permittivity": 3.47, "refractive_index_at_589_nm": 1.93, "refractive_index_at_589_nm_by_polarisation": {"across c": 1.92, "along c": 1.93}, "birefringence_at_long_wavelengths": 0.002, "birefringence_at_589_nm": 0.005, "abbe_number": 18, "onset_of_direct_absorption_at_1_per_μm_eV": 4.13, "onset_above_band_gap_eV": 0.04, "onset_of_direct_absorption_at_10_per_μm_eV": 4.35, "direct_absorption_at_589_nm_per_μm": 0, "efficiency_of_an_ideal_solar_cell_0.5_μm_thick_by_direct_absorption_percent": 0.0}, "structure": {"cell": {"a": 7.452, "c": 9.341}, "sites": [["Rb", "2d", "1/3", "2/3", 0.356], ["K", "1a", 0, 0, 0], ["Bi", "2d", "1/3", "2/3", 0.815], ["Cl", "3e", 0.4168, 0, 0], ["Cl", "6g", 0.1271, 0.7925, 0.6641]], "relaxed_in": "r²SCAN+rVV10", "starting_structure": "a calculated one, made by putting other elements into a structure from the Materials Project or the Crystallography Open Database and relaxing it with the learned potential PET-OMat"}, "ground_state": {"method": "r²SCAN+rVV10", "program": "dft", "energy_above_hull_meV_per_atom": 44, "magnetic_order": "none"}, "notes_on_the_results": {"notes": ["Every transition is moved up by 0.47 eV, which makes the least direct gap 4.11 eV, as in HSE06. That is also its band gap, to within 0.02 eV.", "The transition across r²SCAN+rVV10's least direct gap, at Γ, is allowed: its Kane energy 2|p|²/m is 2.09 eV, as a mean over polarisations (0.00 across c and 6.3 along c).", "Some polarisation reaches 1 per μm at 4.11 eV, and at 4.29 eV all of them do, a spread of 0.18 eV. By axis, it is first reached at 4.29 eV across c and 4.11 eV along c.", "Up to 11 eV, the mean ε₂, smoothed by 0.1 eV, has peaks of 4.2 at 4.9 eV, 2.9 at 5.4 eV, 5.4 at 6.3 eV and 3.6 at 9.8 eV.", "Spin–orbit coupling, which is left out, narrows the least direct gap by 1.01 eV, and may move the onsets by as much. A solar cell's efficiency could be far from this one."]}, "run_times": {"this_property": ["HSE06 single point with band energies (14 atoms, 18 k-points, bands at 3 k-points): 45 s on 16 vCPUs (Intel Xeon).", "r²SCAN+rVV10 single point with independent-particle optics (14 atoms, 36 k-points, 138 bands, k·p interpolation between the k-points): 92 s on 4 vCPUs (Intel Xeon).", "r²SCAN+rVV10 single point with independent-particle optics (14 atoms, 36 k-points, 1 k-point for the optics, 38 empty bands): 57 s on 4 vCPUs (Intel Xeon).", "Together these used 22 vCPU-minutes."]}}